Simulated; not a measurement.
{"series": "Sb on C in 3C-SiC", "what_changes": "the dopant's concentration, and with it the shape of its ordered array", "about": "These values are gathered from the members' own records, and the series may have further members that aren't given here. A pair of members is compared in the methods that have both. The methods disagree on it if two put it in opposite orders, each by more than any stated margin, and it's otherwise too close to tell if one is within that margin. Signs are counted likewise. A percentage is null where the mean size is within the margin. Agreement between methods doesn't show that they're right.", "quantities": [{"quantity": "free electrons for each dopant, with holes negative", "methods_and_checks": ["Plane-wave PAW calculations in VASP 6.6.1 (our patched build) of ordered supercells with the undoped lattice, on r²SCAN's structures (with rVV10 in a layered host), with no spin–orbit coupling. Our own script unfolds their bands onto the host's."], "members": [{"member": "0.926% of the C sites (4.5×10²⁰ cm⁻³)", "r²SCAN": 1.0, "TASK": 1.0, "LAK": 1.0}, {"member": "1.56% of the C sites (7.6×10²⁰ cm⁻³)", "note": "In HSE06, r²SCAN, TASK and LAK its effect on the Fermi level is uncertain. In HSE06, r²SCAN, TASK and LAK a band edge isn't well defined.", "HSE06": 1.0, "r²SCAN": 1.0, "TASK": 1.0, "LAK": 1.0}, {"member": "3.12% of the C sites (1.5×10²¹ cm⁻³)", "note": "In r²SCAN and TASK its effect on the Fermi level is uncertain.", "HSE06": 1.0, "r²SCAN": 1.0, "TASK": 1.0, "LAK": 1.0}, {"member": "3.7% of the C sites (1.8×10²¹ cm⁻³)", "note": "In HSE06, r²SCAN, TASK and LAK a band edge isn't well defined.", "HSE06": 1.0, "r²SCAN": 1.0, "TASK": 1.0, "LAK": 1.0}, {"member": "6.25% of the C sites (3.0×10²¹ cm⁻³)", "note": "In r²SCAN its effect on the Fermi level is uncertain. In TASK and LAK it mixes so much with the band that its mass is rough.", "HSE06": 1.0, "r²SCAN": 1.0, "TASK": 1.0, "LAK": 1.0}], "agreement": {"margin": 0.15, "all methods": {"on_each_member's_sign": {"agree": 5, "disagree": 0}, "on_each_pair's_order": {"agree": 0, "disagree": 0, "too_close_to_tell": 10}}, "TASK against r²SCAN": {"on_each_member's_sign": {"agree": 5, "disagree": 0}, "on_each_pair's_order": {"agree": 0, "disagree": 0, "too_close_to_tell": 10}, "mean_difference": 0.0, "mean_absolute_difference_as_percent_of_the_mean_size": 0.0, "mean_absolute_difference_in_changes_between_members_as_percent_of_their_mean_size": null}, "LAK against r²SCAN": {"on_each_member's_sign": {"agree": 5, "disagree": 0}, "on_each_pair's_order": {"agree": 0, "disagree": 0, "too_close_to_tell": 10}, "mean_difference": 0.0, "mean_absolute_difference_as_percent_of_the_mean_size": 0.0, "mean_absolute_difference_in_changes_between_members_as_percent_of_their_mean_size": null}, "HSE06 against r²SCAN": {"on_each_member's_sign": {"agree": 4, "disagree": 0}, "on_each_pair's_order": {"agree": 0, "disagree": 0, "too_close_to_tell": 6}, "mean_difference": 0.0, "mean_absolute_difference_as_percent_of_the_mean_size": 0.0, "mean_absolute_difference_in_changes_between_members_as_percent_of_their_mean_size": null}}}, {"quantity": "the change in the gap between the host's band edges, at the undoped lattice, in eV", "methods_and_checks": ["Plane-wave PAW calculations in VASP 6.6.1 (our patched build) of ordered supercells with the undoped lattice, on r²SCAN's structures (with rVV10 in a layered host), with no spin–orbit coupling. Our own script unfolds their bands onto the host's. None of these functionals has the carriers' dynamical screening, which narrows a real doped crystal's gap, and only the hybrid has part of their exchange. The gap's narrowing by carriers missed our check: for Si in β-Ga₂O₃ and Zn in GaAs, HSE06 gave only about 12% of that inferred from measurements, and the meta-GGAs about 5%. For 11 isovalent dopants in tetrahedral hosts and In₂O₃, HSE06's change of gap, with the lattice free, always had the measured sign, and a median error of 0.02 eV, or 18% (15 to 34% in the meta-GGAs). It missed our check on the differences between one host's dopants. The array's shape matters. For 147 dopants in two shapes of cell, scaled to one concentration, r²SCAN's change of gap differed by a median of 0.012 eV (28% of it), and for one in ten by over 0.04 eV, or more than its own size. The edges are the host's own, at Γ and at X, and each is the mean of any states that the dopant splits, at one k-point of the cell. Its own states, a split-off one or another valley may lie further into the gap."], "members": [{"member": "0.926% of the C sites (4.5×10²⁰ cm⁻³)", "r²SCAN": -0.194, "TASK": -0.232, "LAK": -0.245}, {"member": "1.56% of the C sites (7.6×10²⁰ cm⁻³)", "note": "In HSE06, r²SCAN, TASK and LAK its effect on the Fermi level is uncertain. In HSE06, r²SCAN, TASK and LAK a band edge isn't well defined."}, {"member": "3.12% of the C sites (1.5×10²¹ cm⁻³)", "note": "In r²SCAN and TASK its effect on the Fermi level is uncertain.", "HSE06": -0.589, "r²SCAN": -0.519, "TASK": -0.595, "LAK": -0.618}, {"member": "3.7% of the C sites (1.8×10²¹ cm⁻³)", "note": "In HSE06, r²SCAN, TASK and LAK a band edge isn't well defined."}, {"member": "6.25% of the C sites (3.0×10²¹ cm⁻³)", "note": "In r²SCAN its effect on the Fermi level is uncertain. In TASK and LAK it mixes so much with the band that its mass is rough.", "HSE06": -0.974, "r²SCAN": -0.858, "TASK": -0.982, "LAK": -1.008}], "agreement": {"margin": 0.01, "all methods": {"on_each_member's_sign": {"agree": 3, "disagree": 0}, "on_each_pair's_order": {"agree": 3, "disagree": 0}}, "TASK against r²SCAN": {"on_each_member's_sign": {"agree": 3, "disagree": 0}, "on_each_pair's_order": {"agree": 3, "disagree": 0}, "mean_difference": -0.0793, "mean_absolute_difference_as_percent_of_the_mean_size": 15.1, "mean_absolute_difference_in_changes_between_members_as_percent_of_their_mean_size": 13.0}, "LAK against r²SCAN": {"on_each_member's_sign": {"agree": 3, "disagree": 0}, "on_each_pair's_order": {"agree": 3, "disagree": 0}, "mean_difference": -0.1, "mean_absolute_difference_as_percent_of_the_mean_size": 19.1, "mean_absolute_difference_in_changes_between_members_as_percent_of_their_mean_size": 14.9}, "HSE06 against r²SCAN": {"on_each_member's_sign": {"agree": 2, "disagree": 0}, "on_each_pair's_order": {"agree": 1, "disagree": 0}, "mean_difference": -0.093, "mean_absolute_difference_as_percent_of_the_mean_size": 13.5, "mean_absolute_difference_in_changes_between_members_as_percent_of_their_mean_size": 13.6}}}, {"quantity": "the change in the gap once the lattice is free, in eV", "methods_and_checks": ["Plane-wave PAW calculations in VASP 6.6.1 (our patched build) of ordered supercells with the undoped lattice, on r²SCAN's structures (with rVV10 in a layered host), with no spin–orbit coupling. Our own script unfolds their bands onto the host's. None of these functionals has the carriers' dynamical screening, which narrows a real doped crystal's gap, and only the hybrid has part of their exchange. The gap's narrowing by carriers missed our check: for Si in β-Ga₂O₃ and Zn in GaAs, HSE06 gave only about 12% of that inferred from measurements, and the meta-GGAs about 5%. For 11 isovalent dopants in tetrahedral hosts and In₂O₃, HSE06's change of gap, with the lattice free, always had the measured sign, and a median error of 0.02 eV, or 18% (15 to 34% in the meta-GGAs). It missed our check on the differences between one host's dopants. The array's shape matters. For 147 dopants in two shapes of cell, scaled to one concentration, r²SCAN's change of gap differed by a median of 0.012 eV (28% of it), and for one in ten by over 0.04 eV, or more than its own size. The edges are the host's own, at Γ and at X, and each is the mean of any states that the dopant splits, at one k-point of the cell. Its own states, a split-off one or another valley may lie further into the gap. To that is added the undoped host's change of gap, in r²SCAN, under the strain that would free the doped cell."], "members": [{"member": "0.926% of the C sites (4.5×10²⁰ cm⁻³)", "r²SCAN": -0.187, "TASK": -0.226, "LAK": -0.238}, {"member": "1.56% of the C sites (7.6×10²⁰ cm⁻³)", "note": "In HSE06, r²SCAN, TASK and LAK its effect on the Fermi level is uncertain. In HSE06, r²SCAN, TASK and LAK a band edge isn't well defined."}, {"member": "3.12% of the C sites (1.5×10²¹ cm⁻³)", "note": "In r²SCAN and TASK its effect on the Fermi level is uncertain.", "HSE06": -0.567, "r²SCAN": -0.497, "TASK": -0.573, "LAK": -0.596}, {"member": "3.7% of the C sites (1.8×10²¹ cm⁻³)", "note": "In HSE06, r²SCAN, TASK and LAK a band edge isn't well defined."}, {"member": "6.25% of the C sites (3.0×10²¹ cm⁻³)", "note": "In r²SCAN its effect on the Fermi level is uncertain. In TASK and LAK it mixes so much with the band that its mass is rough.", "HSE06": -0.929, "r²SCAN": -0.814, "TASK": -0.937, "LAK": -0.963}], "agreement": {"margin": 0.01, "all methods": {"on_each_member's_sign": {"agree": 3, "disagree": 0}, "on_each_pair's_order": {"agree": 3, "disagree": 0}}, "TASK against r²SCAN": {"on_each_member's_sign": {"agree": 3, "disagree": 0}, "on_each_pair's_order": {"agree": 3, "disagree": 0}, "mean_difference": -0.0793, "mean_absolute_difference_as_percent_of_the_mean_size": 15.9, "mean_absolute_difference_in_changes_between_members_as_percent_of_their_mean_size": 13.4}, "LAK against r²SCAN": {"on_each_member's_sign": {"agree": 3, "disagree": 0}, "on_each_pair's_order": {"agree": 3, "disagree": 0}, "mean_difference": -0.0997, "mean_absolute_difference_as_percent_of_the_mean_size": 20.0, "mean_absolute_difference_in_changes_between_members_as_percent_of_their_mean_size": 15.6}, "HSE06 against r²SCAN": {"on_each_member's_sign": {"agree": 2, "disagree": 0}, "on_each_pair's_order": {"agree": 1, "disagree": 0}, "mean_difference": -0.0925, "mean_absolute_difference_as_percent_of_the_mean_size": 14.1, "mean_absolute_difference_in_changes_between_members_as_percent_of_their_mean_size": 14.2}}}, {"quantity": "the Fermi level's depth into the conduction band, in eV", "methods_and_checks": ["Plane-wave PAW calculations in VASP 6.6.1 (our patched build) of ordered supercells with the undoped lattice, on r²SCAN's structures (with rVV10 in a layered host), with no spin–orbit coupling. Our own script unfolds their bands onto the host's. The rise of the absorption edge, or of the Fermi level over the valence edge, missed our check: for 10 donors in oxides and GaN, HSE06's was always above the measured one, by a median of 0.24 eV, or 82%, and the meta-GGAs' by 0.23 to 0.29 eV. It had the right order in 39 of the 41 pairs of one lab's samples that differ by over 0.05 eV. Between two shapes of cell, for 120 donors and acceptors in r²SCAN, the dopant's effect on the Fermi level differed by a median of 0.006 eV (2% of its depth), and for one in ten by over 0.04 eV (9%). Its effect on the mass differed by under 4% of the mass for nine in ten."], "members": [{"member": "0.926% of the C sites (4.5×10²⁰ cm⁻³)", "TASK": 0.27, "LAK": 0.228}, {"member": "1.56% of the C sites (7.6×10²⁰ cm⁻³)", "note": "In HSE06, r²SCAN, TASK and LAK its effect on the Fermi level is uncertain. In HSE06, r²SCAN, TASK and LAK a band edge isn't well defined.", "HSE06": 0.378, "TASK": 0.379, "LAK": 0.325}, {"member": "3.12% of the C sites (1.5×10²¹ cm⁻³)", "note": "In r²SCAN and TASK its effect on the Fermi level is uncertain.", "TASK": 0.512}, {"member": "3.7% of the C sites (1.8×10²¹ cm⁻³)", "note": "In HSE06, r²SCAN, TASK and LAK a band edge isn't well defined.", "HSE06": 0.676, "TASK": 0.679, "LAK": 0.604}, {"member": "6.25% of the C sites (3.0×10²¹ cm⁻³)", "note": "In r²SCAN its effect on the Fermi level is uncertain. In TASK and LAK it mixes so much with the band that its mass is rough."}]}, {"quantity": "the electrons' optical mass, in free electron masses", "methods_and_checks": ["Plane-wave PAW calculations in VASP 6.6.1 (our patched build) of ordered supercells with the undoped lattice, on r²SCAN's structures (with rVV10 in a layered host), with no spin–orbit coupling. Our own script unfolds their bands onto the host's. The masses missed our check against measured plasma energies: for 10 pairs of host and dopant, HSE06's median error was 32%, and the meta-GGAs' 19 to 34%. In HSE06, Mo in In₂O₃ got no mass, and counts as a miss. P in Ge was within 1%, Sn in In₂O₃ about 10% too light, C in GaAs 45% too heavy, and Nb in SrTiO₃ 65% too light. Two labs' masses for Al in ZnO themselves differ by a factor of 1.8. Between two shapes of cell, for 120 donors and acceptors in r²SCAN, the dopant's effect on the Fermi level differed by a median of 0.006 eV (2% of its depth), and for one in ten by over 0.04 eV (9%). Its effect on the mass differed by under 4% of the mass for nine in ten."], "members": [{"member": "0.926% of the C sites (4.5×10²⁰ cm⁻³)", "r²SCAN": 0.325, "TASK": 0.306, "LAK": 0.335}, {"member": "1.56% of the C sites (7.6×10²⁰ cm⁻³)", "note": "In HSE06, r²SCAN, TASK and LAK its effect on the Fermi level is uncertain. In HSE06, r²SCAN, TASK and LAK a band edge isn't well defined.", "HSE06": 0.328, "r²SCAN": 0.34, "TASK": 0.318, "LAK": 0.346}, {"member": "3.12% of the C sites (1.5×10²¹ cm⁻³)", "note": "In r²SCAN and TASK its effect on the Fermi level is uncertain.", "HSE06": 0.349, "r²SCAN": 0.368, "TASK": 0.343, "LAK": 0.37}, {"member": "3.7% of the C sites (1.8×10²¹ cm⁻³)", "note": "In HSE06, r²SCAN, TASK and LAK a band edge isn't well defined.", "HSE06": 0.364, "r²SCAN": 0.383, "TASK": 0.356, "LAK": 0.386}, {"member": "6.25% of the C sites (3.0×10²¹ cm⁻³)", "note": "In r²SCAN its effect on the Fermi level is uncertain. In TASK and LAK it mixes so much with the band that its mass is rough.", "HSE06": 0.377, "r²SCAN": 0.402, "TASK": 0.374, "LAK": 0.397}], "agreement": {"margin": 0.03, "all methods": {"on_each_member's_sign": {"agree": 5, "disagree": 0}, "on_each_pair's_order": {"agree": 5, "disagree": 0, "too_close_to_tell": 5}}, "TASK against r²SCAN": {"on_each_member's_sign": {"agree": 5, "disagree": 0}, "on_each_pair's_order": {"agree": 6, "disagree": 0, "too_close_to_tell": 4}, "mean_difference": -0.0242, "mean_absolute_difference_as_percent_of_the_mean_size": 6.7, "mean_absolute_difference_in_changes_between_members_as_percent_of_their_mean_size": 11.7}, "LAK against r²SCAN": {"on_each_member's_sign": {"agree": 5, "disagree": 0}, "on_each_pair's_order": {"agree": 5, "disagree": 0, "too_close_to_tell": 5}, "mean_difference": 0.0032, "mean_absolute_difference_as_percent_of_the_mean_size": 1.4, "mean_absolute_difference_in_changes_between_members_as_percent_of_their_mean_size": 17.3}, "HSE06 against r²SCAN": {"on_each_member's_sign": {"agree": 4, "disagree": 0}, "on_each_pair's_order": {"agree": 2, "disagree": 0, "too_close_to_tell": 4}, "mean_difference": -0.0188, "mean_absolute_difference_as_percent_of_the_mean_size": 5.0, "mean_absolute_difference_in_changes_between_members_as_percent_of_their_mean_size": 19.4}}}, {"quantity": "the electrons' optical mass over that of the undoped host's rigid bands with as many, less one, in %", "methods_and_checks": ["Plane-wave PAW calculations in VASP 6.6.1 (our patched build) of ordered supercells with the undoped lattice, on r²SCAN's structures (with rVV10 in a layered host), with no spin–orbit coupling. Our own script unfolds their bands onto the host's. Between two shapes of cell, for 120 donors and acceptors in r²SCAN, the dopant's effect on the Fermi level differed by a median of 0.006 eV (2% of its depth), and for one in ten by over 0.04 eV (9%). Its effect on the mass differed by under 4% of the mass for nine in ten."], "members": [{"member": "0.926% of the C sites (4.5×10²⁰ cm⁻³)", "r²SCAN": 0.0, "TASK": 0.0, "LAK": 0.0}, {"member": "1.56% of the C sites (7.6×10²⁰ cm⁻³)", "note": "In HSE06, r²SCAN, TASK and LAK its effect on the Fermi level is uncertain. In HSE06, r²SCAN, TASK and LAK a band edge isn't well defined.", "HSE06": -2.0, "r²SCAN": -1.0, "TASK": -1.0, "LAK": -1.0}, {"member": "3.12% of the C sites (1.5×10²¹ cm⁻³)", "note": "In r²SCAN and TASK its effect on the Fermi level is uncertain.", "HSE06": -3.0, "r²SCAN": -1.0, "TASK": -1.0, "LAK": -2.0}, {"member": "3.7% of the C sites (1.8×10²¹ cm⁻³)", "note": "In HSE06, r²SCAN, TASK and LAK a band edge isn't well defined.", "HSE06": -2.0, "r²SCAN": 1.0, "TASK": 0.0, "LAK": 0.0}, {"member": "6.25% of the C sites (3.0×10²¹ cm⁻³)", "note": "In r²SCAN its effect on the Fermi level is uncertain. In TASK and LAK it mixes so much with the band that its mass is rough.", "HSE06": -6.0, "r²SCAN": -2.0, "TASK": -3.0, "LAK": -5.0}], "agreement": {"margin": 8.0, "all methods": {"on_each_member's_sign": {"agree": 0, "disagree": 0, "too_close_to_tell": 5}, "on_each_pair's_order": {"agree": 0, "disagree": 0, "too_close_to_tell": 10}}, "TASK against r²SCAN": {"on_each_member's_sign": {"agree": 0, "disagree": 0, "too_close_to_tell": 5}, "on_each_pair's_order": {"agree": 0, "disagree": 0, "too_close_to_tell": 10}, "mean_difference": -0.4, "mean_absolute_difference_as_percent_of_the_mean_size": null, "mean_absolute_difference_in_changes_between_members_as_percent_of_their_mean_size": null}, "LAK against r²SCAN": {"on_each_member's_sign": {"agree": 0, "disagree": 0, "too_close_to_tell": 5}, "on_each_pair's_order": {"agree": 0, "disagree": 0, "too_close_to_tell": 10}, "mean_difference": -1.0, "mean_absolute_difference_as_percent_of_the_mean_size": null, "mean_absolute_difference_in_changes_between_members_as_percent_of_their_mean_size": null}, "HSE06 against r²SCAN": {"on_each_member's_sign": {"agree": 0, "disagree": 0, "too_close_to_tell": 4}, "on_each_pair's_order": {"agree": 0, "disagree": 0, "too_close_to_tell": 6}, "mean_difference": -2.5, "mean_absolute_difference_as_percent_of_the_mean_size": null, "mean_absolute_difference_in_changes_between_members_as_percent_of_their_mean_size": null}}}, {"quantity": "the lattice's mean linear strain over the dopants' density, in Å³", "methods_and_checks": ["r²SCAN in VASP 6.6.1 (our patched build): the stress of an ordered supercell, relaxed at the undoped lattice, over the host's stiffness. Against measured lattices, for 17 dopants in Si, Ge, diamond, GaAs, GaSb and two oxides, the median error in the strain over the dopants' density was 0.25 Å³, or 9%, with every sign right, which passed our check. In those oxides, Nb's in SrTiO₃ was 1% too large, and Sn's in In₂O₃ 37% too small. It has no layered host."], "members": [{"member": "0.926% of the C sites (4.5×10²⁰ cm⁻³)", "r²SCAN": 7.31}, {"member": "1.56% of the C sites (7.6×10²⁰ cm⁻³)", "note": "In HSE06, r²SCAN, TASK and LAK its effect on the Fermi level is uncertain. In HSE06, r²SCAN, TASK and LAK a band edge isn't well defined.", "r²SCAN": 7.48}, {"member": "3.12% of the C sites (1.5×10²¹ cm⁻³)", "note": "In r²SCAN and TASK its effect on the Fermi level is uncertain.", "r²SCAN": 7.5}, {"member": "3.7% of the C sites (1.8×10²¹ cm⁻³)", "note": "In HSE06, r²SCAN, TASK and LAK a band edge isn't well defined.", "r²SCAN": 7.73}, {"member": "6.25% of the C sites (3.0×10²¹ cm⁻³)", "note": "In r²SCAN its effect on the Fermi level is uncertain. In TASK and LAK it mixes so much with the band that its mass is rough.", "r²SCAN": 7.6}]}]}